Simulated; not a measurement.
{"property": "core-level binding energies and their shifts (XPS)", "surface": "amorphous SiO₂ with 4.1 OH per nm²", "species": "RuCp2 (bis(cyclopentadienyl)ruthenium), adsorbed whole. No atom of it is within bonding distance of the surface, and it has no ordinary hydrogen bond.", "structure_from": "r²SCAN+rVV10 in our DFT code relaxed it, after a search with a learned potential. It's the lowest structure found in which the adsorbate stays whole, and its reactions, which may lead lower, weren't searched for. In that functional it lies at -1.01 eV from the clean slab and the free adsorbate.", "series": ["Core levels after adsorption of compounds of Ru on amorphous SiO₂ with 4.1 OH per nm², changing the ligands", "Core levels after adsorption of the compounds MCp2 on amorphous SiO₂ with 4.1 OH per nm², changing the central atom M", "Core levels after adsorption of RuCp2 on hydroxylated amorphous oxides, changing the oxide", "Core levels after adsorption of RuCp2 on hydroxylated SiO₂, changing its form and face", "Core levels after adsorption of RuCp2 on the metals, nitrides and oxides that meet in selective deposition, changing the surface", "Core levels after adsorption of RuCp2 on amorphous SiO₂, changing how the surface is ended"], "slab": "The slab was cut from a glass that the learned potential PET-MAD-S 1.6 quenched from the melt, and that r²SCAN+rVV10 relaxed to zero stress. Its lower part is held, and the cut bonds there are capped with H or OH. That potential chose which silanols to condense, and annealed the top, and r²SCAN+rVV10 then chose among several forms. Here its cell has 60 O, 29 Si, 22 H, Ru and 10 C in all, on 1.45 nm², which makes 0.69 of the added species per nm². This is one patch of 1.5 nm² of one glass, whose sites differ from each other and from other patches'. It has strained small rings, and hollows about 5 Å deep. The clean face is metastable, as a rearranged form of a slab of 101 atoms lies about 1.6 eV lower in r²SCAN+rVV10.", "definition": "A binding energy is the energy that takes one electron out of that atom's core shell, with the other electrons relaxed and the nuclei held, as in the main line of an X-ray photoelectron spectrum (XPS). It counts from the clean face's vacuum level, with the substrate's own lines held where they are on the clean face, as spectra are aligned in practice. A measured spectrum counts from the sample's Fermi level, and so lies several eV lower, so it's the distances between the lines here, the substrate's included, that compare with one. A shift is this line less the other, so that a positive one is a higher binding energy. Its initial-state part is the change in the depth of the shell's Kohn–Sham level without a hole, and its final-state part is the rest, which is negative where the hole is better screened. Satellites, multiplets and vibrations are left out.", "method": "Plane-wave PAW DFT in VASP 6.6.1, in r²SCAN, HSE06 and PBEsol, all on that one structure, with a cutoff of 450 eV, real-space projectors, Gaussian smearing of 0.05 eV, the Γ point, and the Coulomb kernel cut off across the vacuum. The PAW files are O, Si_GW, H, Ru and C. Each energy is the difference of two self-consistent total energies, with and without the hole (ΔSCF). The hole is spherical and has no spin, and the rest of the core is frozen. The runs have no spin. The electron leaves the slab. Our own classical correction turns the thin slab, with a hole in every cell, into a thick solid with one hole. It treats the hole as a charge in a layered dielectric (after Komsa and Pasquarello, Phys. Rev. Lett. 110, 095505, 2013), whose permittivity is the slab's own answer to a field in r²SCAN. With a hole the bands' fillings are held, with few or no empty bands, so VASP's warnings of too few bands and of their order are expected. The energy is minimised until a step gains under 3 meV, or for at most 16 steps (twice, if those still gain over 30), in PBEsol from the ground state's orbitals, and then in each other functional from the last one's. That aims at the state which grows out of the ground state, though where the hole pulls an empty level down, electrons can drift into it. Charges are Bader's, from critic2, and count the hole's own. They're only a rough guide to a shift, since a hole makes its atom's basin swell, and the border between two atoms of one element moves easily. So a species' gain of Bader electrons overstates what the hole draws from the slab, most of all where its atom is bonded to the surface. A bond here is a distance within about 0.4 Å of the sum of two covalent radii.", "scale": "The calculation gives only differences, so each functional is made to match one measured line of each element, which no shift depends on: Ru 3d5/2 at 280 eV from the Fermi level in ruthenium (as given by the X-Ray Data Booklet), with HSE06 made to match r²SCAN on RuCp2 gas instead; C 1s at 290.84 eV in CH4 gas (as given by Wang and Chong, 2025); O 1s at 539.9 eV in H2O gas (as given by Ozaki et al., 2016); Si 2p3/2 at 107.1 eV in SiH4 gas (our estimate from the 107.3 eV that Ozaki et al., 2016 give for Si 2p, which we take for the doublet's centre). ", "known_errors": "Our lab check was on OH, water and small molecules on oxides, half of them on TiO₂. r²SCAN missed 14 measured shifts between two lines of one element in one sample by 0.30 eV on average, or 11% of their mean size (HSE06 by 0.31 eV and PBEsol by 0.29 eV), and by 1.1 at most, and had the right sign in 14 of the 14 of 0.2 eV or more. It missed 4 distances between lines of unlike elements by 0.34 eV on average, or 0.16% (HSE06 by 0.26 eV and PBEsol by 0.53 eV), and by 0.5 at most. That met our own marks. It had no case like this one, with such a species on this sort of substrate, so these values' errors may be larger. A transition metal's own line in a compound is less sure: r²SCAN missed 6 measured shifts of Ti, Cr, Fe and Co between gases by 0.45 eV on average, or 18% (HSE06 by 0.30 eV). The scale of Ru is set in a metallic crystal, and carries over to other materials less well. On such scales r²SCAN's binding energies of gases were off from measurements by -0.1 to +0.1 eV for Sn, -1.2 to -0.3 eV for Ti, -1.1 to -0.3 eV for Cr, +0.3 to +0.4 eV for Fe and +0.2 to +0.9 eV for Co (at most 0.3%), and no other element was tested. A distance between such a line and another element's has that error too, and shifts between like compounds should be surer. On the molecules by which we chose the PAW files, r²SCAN's shifts differed on average from those of all-electron PySCF, whose whole core relaxes, by 0.34 eV for Ru (5%; 3 molecules; 0.07 eV in the final-state part alone), 0.05 eV for C (1%; 10 molecules; 0.03 eV in the final-state part alone), 0.03 eV for O (2%; 8 molecules; 0.05 eV in the final-state part alone) and 0.18 eV for Si (7%; 6 molecules; 0.11 eV in the final-state part alone). In tests on a few insulators and semiconductors, a line moved by 0.03 eV on average and 0.16 at most with the holes twice as far apart, at the same coverage (21 holes, in PBEsol); by 0.03 eV on average and 0.10 at most with a thicker slab (9 holes, in PBEsol); by 0.01 eV on average and 0.08 at most with a finer k-mesh (15 holes, in PBEsol); by 0.03 eV on average and 0.13 at most with a cutoff of 600 eV and exact projectors (9 holes, in r²SCAN). Between our thin slabs of one compound, the distance of the substrate's own lines from each other varies by up to about 0.4 eV (0.7 in SrTiO₃). No shift of a surface species from a free molecule was checked against measurements, and such a one also has the error of the face's vacuum level. The lines are for this coverage, and include the field of the species in the other cells. In three PBEsol tests outside metals, a quarter of the coverage moved a line by 0.14 to 0.37 eV, or 14 to 27% of the species' change to the vacuum level. A line also depends on its structure: bonds 0.02 Å shorter moved one molecule's Hf 4f by 0.22 eV.", "substrate": {"about": "Its own lines are of a hole on one atom near the clean slab's middle, which is only 5 Å under its outermost atoms, moved by their initial-state shifts to the mean of that element's atoms there.", "binding_energy_eV": {"Si 2p3/2": {"r²SCAN": 108.86, "HSE06": 108.91, "PBEsol": 108.59}, "O 1s": {"r²SCAN": 538.2, "HSE06": 538.17, "PBEsol": 538.16}}, "standard_deviation_of_those_atoms'_levels_in_r²SCAN_eV": {"Si": 0.18, "O": 0.16}, "electronic_permittivity_in_the_slab's_middle_in_r²SCAN": 2.3, "change_of_the_vacuum_level_from_the_clean_face's_in_r²SCAN_eV": -0.31}, "lines": [{"line": "Ru 3d5/2", "atom": "Ru1", "which_is": "Ru in RuCp2 (which has no bond to the surface), bonded to 10 C", "atoms_like_it_with_itself": 1, "bond_lengths_ang": {"C": "2.18 to 2.20"}, "height_over_the_clean_face's_outermost_heavy_atom_ang": 1.3, "binding_energy_eV": {"r²SCAN": 286.03, "HSE06": 286.02, "PBEsol": 285.95}, "shifts": [{"from": "free RuCp2's Ru bonded to 10 C", "eV": {"r²SCAN": 0.27, "HSE06": 0.26, "PBEsol": 0.24}, "initial-state_part_in_r²SCAN_eV": 0.99, "final-state_part_in_r²SCAN_eV": -0.72}], "in_r²SCAN": {"bader_charge_without_and_with_the_hole_e": [0.53, 0.32], "species'_gain_of_bader_electrons_with_the_hole": 0.08, "correction_for_the_hole's_images_already_included_eV": 2.48}}, {"line": "C 1s", "atom": "C2", "which_is": "C in RuCp2 (which has no bond to the surface), bonded to H, 2 C and Ru", "atoms_like_it_with_itself": 10, "bond_lengths_ang": {"H": [1.08], "C": [1.43, 1.43], "Ru": [2.18]}, "height_over_the_clean_face's_outermost_heavy_atom_ang": 3.3, "binding_energy_eV": {"r²SCAN": 290.28, "HSE06": 290.36, "PBEsol": 290.38}, "shifts": [{"from": "free RuCp2's C bonded to H, 2 C and Ru", "eV": {"r²SCAN": 0.2, "HSE06": 0.19, "PBEsol": 0.16}, "initial-state_part_in_r²SCAN_eV": 0.79, "final-state_part_in_r²SCAN_eV": -0.59}], "in_r²SCAN": {"bader_charge_without_and_with_the_hole_e": [-0.1, -1.19], "species'_gain_of_bader_electrons_with_the_hole": 0.06, "range_of_the_like_atoms'_initial-state_shifts_from_this_one_eV": [-0.07, 0.07], "correction_for_the_hole's_images_already_included_eV": 2.56}}], "agreement_of_the_functionals": {"shifts_whose_sign_they_agree_on": 2, "shifts_whose_sign_they_disagree_on": 0, "their_mean_span": "0.03 eV, or 15% of the shifts' mean size"}, "structure": {"about": "In Å, with z along the outward normal. The atoms with lines are numbered, and the rest of the species and the slab's nearest atoms follow.", "cell_ang": [[12.048, 0.0, 0.0], [-0.184, 12.041, 0.0], [0.0, 0.0, 24.0]], "atoms": ["Ru1 0.00 0.00 0.00", "C2 -0.16 -0.71 2.05", "C 1.89 -0.74 -0.83", "C 1.91 0.69 -0.83", "C 0.84 1.15 -1.66", "C 0.16 0.00 -2.17", "C 0.81 -1.17 -1.66", "H 2.57 -1.38 -0.30", "H 2.61 1.31 -0.30", "H 0.64 2.18 -1.89", "H -0.68 0.01 -2.85", "H 0.53 -2.19 -1.86", "C -0.22 0.72 2.05", "C -1.27 -1.21 1.31", "C -2.03 -0.08 0.84", "C -1.38 1.11 1.30", "H 0.48 1.39 2.52", "H 0.60 -1.31 2.53", "H -1.51 -2.24 1.13", "H -2.96 -0.13 0.29", "H -1.71 2.12 1.14", "H -1.52 1.71 -1.19", "H -1.74 -1.55 -1.27", "O -2.62 -1.26 -4.03", "O 0.67 4.09 -3.73", "O -2.10 -2.37 -1.66", "O 0.42 1.50 -4.86", "O -2.27 2.22 -1.56", "O 1.65 -3.50 -4.17", "H -4.07 1.86 -1.52", "O 0.64 -1.18 -5.23", "O -1.12 4.63 -1.99", "Si 0.00 0.22 -5.79", "Si -0.12 3.04 -4.70", "Si -2.14 3.49 -2.57", "O -1.62 0.20 -5.88", "O -1.61 3.01 -4.06", "O -7.12 -2.35 -2.48", "Si -3.04 -2.40 -2.96", "H -5.81 0.63 -1.38", "Si -0.13 5.36 -3.06", "O -6.07 -0.30 -1.26", "Si 0.70 -2.81 -5.30", "Si -2.90 -0.72 -5.52", "Si 2.25 -4.85 -3.49"]}, "run_times": ["the ground state of a slab in VASP, in PBEsol and then r²SCAN and then HSE06, with its answer to a field (122 atoms): 1,639 s on 16 vCPUs (AMD EPYC).", "a core hole of a slab in VASP, in PBEsol and then r²SCAN and then HSE06, 2 runs (122 atoms): 679 to 708 s each on 16 vCPUs (AMD EPYC)."]}